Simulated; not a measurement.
{"formula": "Ag2AlBS4", "space_group": "I-4", "property": "lattice thermal conductivity", "of": {"temperature_K": 600}, "method": {"name": "the phonons' Boltzmann equation with three-phonon, four-phonon and isotope scattering, and wave-like tunnelling between branches, on forces from r²SCAN", "program": "The DFT code, phono3py 4.13 and FourPhonon 1.3, with our own scripts for the force constants", "known_error": "In our tests near 300 K, some in PBEsol, crystals that were too anharmonic for this method or had imaginary modes came out at 0.3 to 4 times the measured value."}, "notes": ["The crystal is taken as perfectly ordered, and any mixing of its elements on one kind of site, as in a solid solution, would usually lower the conductivity, and greatly if their masses differ widely.", "An element's sites are numbered in the order in which the structure lists them.", "Wavevectors q are in the reciprocal axes of the conventional cell.", "The remaining notes are on the crystal's structure and ground state.", "r²SCAN puts Cu's and Ag's filled d levels too high, so such a compound's gap is typically 0.6 to 1.1 eV too narrow, and can close."], "caution": "Some of these results are doubtful; see the notes after them.", "values": {"conductivity_W_per_m_K": null}, "structure": {"cell": {"a": 5.59, "c": 9.546}, "sites": [["Ag", "2a", 0, 0, 0], ["Ag", "2c", 0, 0.5, 0.25], ["Al", "2b", 0, 0, 0.5], ["B", "2d", 0, 0.5, 0.75], ["S", "8g", 0.1821, 0.2784, 0.6353]], "relaxed_in": "r²SCAN", "starting_structure": "a calculated one from the Alexandria database"}, "ground_state": {"method": "r²SCAN", "program": "dft", "energy_above_hull_meV_per_atom": 28, "magnetic_order": "none"}, "notes_on_the_results": {"notes": ["The conductivity isn't settled, since at 600 K the calculated widths of its phonons are on average 8.4% of their frequencies, and we trust this perturbation theory only up to 8%. The fitted force constants give no imaginary phonon.", "The solution itself came to 0.72 W/(m K), as a mean over directions. That and the figures below may be far off, and count as no values. In our tests, crystals that were too anharmonic mostly came out at 0.4 to 0.9 times their measured conductivities, but CuI at 4 times. The force constants were fitted to the forces in 178 randomly displaced supercells, with Born charges found by perturbation theory with r²SCAN.", "By direction, the solution came to 0.73 W/(m K) in the plane of a and b, and 0.70 along c.", "The heat capacity is 2.12 MJ/(m³ K). In displacements as large as classical thermal motion's, the cubic forces are 26% of the harmonic ones. The strongest bonds set that figure, which says little of a loosely held atom. Over all the modes, most of which carry little heat, the phonons' widths are on average 8.4% of their frequencies. Four-phonon collisions make 38% of the scattering of those that carry the heat.", "Half of the heat is carried by phonons below 51 cm⁻¹, and nine tenths below 328, in a spectrum that reaches 633 and whose widest gap runs from 477 to 582. Half is carried by free paths of over 1.5 nm, in modes that hold 4.2% of the heat capacity. Half is carried by phonons that are faster than 1.6 km/s, and half by those that live longer than 1.4 ps. These medians follow whichever modes still carry the heat, so more scattering can raise them.", "By frequency, in steps of 50 cm⁻¹ from zero, the shares of the heat are 49, 13, 6, 13, 3, 5, 4 and 5%, with 2% above 400. By branch, counted from the lowest at each wavevector, the first 6 carry 16, 21, 12, 4, 5 and 3%, and the other 18 together 38%.", "These are the 8 modes with the largest shares of the heat on this mesh of 1,210 wavevectors, each with its number of equivalent wavevectors, its frequency, speed and lifetime, and their joint share: branch 2 at q = (1/11, 0, 0), ×4, 16 cm⁻¹, 2.8 km/s, 15 ps, 4.1%; branch 3 at q = (1/11, 0, 0), ×4, 27 cm⁻¹, 4.8 km/s, 4.8 ps, 3.9%; branch 3 at q = (0, 0, 1/5), ×2, 32 cm⁻¹, 3.8 km/s, 6.7 ps, 2.4%; branch 1 at q = (1/11, 0, 1/5), ×8, 17 cm⁻¹, 1.9 km/s, 7.9 ps, 2.2%; branch 2 at q = (2/11, 0, 0), ×4, 30 cm⁻¹, 2.5 km/s, 10 ps, 1.8%; branch 2 at q = (1/11, 1/11, 1/5), ×8, 22 cm⁻¹, 2.0 km/s, 5.1 ps, 1.4%; branch 1 at q = (1/11, 1/11, 0), ×4, 17 cm⁻¹, 2.1 km/s, 8.3 ps, 1.2%; branch 2 at q = (1/11, 0, 1/5), ×8, 21 cm⁻¹, 2.3 km/s, 2.8 ps, 1.1%. The modes nearest Γ also stand for the longer waves that the mesh misses, so their shares, and those of the lowest frequencies, depend on the mesh. The four-phonon rates are sampled at random, so the lifetime and share of a mode that is scattered mostly that way can be far off.", "It would be 53% higher without four-phonon scattering, 1% higher with one isotope of each element, and 1% lower by relaxation times, which treat every collision as resisting the flow. Tunnelling between modes gives 42% of it, or 0.30 W/(m K), which is left out of the shares of the heat above. Our own correction for the longest sound waves, which phono3py's mesh samples poorly, gives 5% of the conductivity. In grains of 100 nm, whose walls scatter every phonon, it is 0.69 W/(m K), or 96% as much. Of the heat in those grains, tunnelling aside, half is carried below 54 cm⁻¹ and nine tenths below 333, and the lowest three branches carry 47%. With the bulk crystal's tunnelling, the conductivity within such a grain is 0.70 W/(m K) along a, 0.70 along b and 0.68 along c. Tunnelling isn't calculated again for the mean values without four-phonon scattering, with one isotope of each element and in grains, but is held at 0.30 W/(m K).", "By the fitted force constants, the lowest optical mode at Γ is 38 cm⁻¹, moving the atoms mostly perpendicular to c, with 84% of its kinetic energy on Ag (45% on Ag2 and 38% on Ag1) and 15% on S; and the lowest mode of the waves that double the cell, at q = (1/2, 0, 1/2), is 36 cm⁻¹, with 78% of its kinetic energy on Ag (48% on Ag2 and 31% on Ag1) and 18% on S. Under 40 cm⁻¹ the fit can be off by tens of cm⁻¹, and can hide a weak instability.", "At 600 K its phonons are strongly damped. Heat then also shifts their frequencies, which is left out, and can change the value by a third or more.", "A separate calculation of its harmonic spectrum, by frozen waves, found no imaginary mode at its own wavevectors."]}, "run_times": {"this_property": ["Drawing of randomly displaced supercells: 1 s on 4 vCPUs (Intel Xeon).", "r²SCAN single point, 32 runs: from 7 s (24 atoms, 32 k-points) to 17 s (40 atoms, 24 k-points) on 16 vCPUs (AMD EPYC), summing to 5.4 min.", "r²SCAN single point, 150 runs: from 8 s (24 atoms, 12 k-points) to 26 s (40 atoms, 9 k-points) on 4 vCPUs (AMD EPYC), summing to 44 min.", "r²SCAN DFPT permittivity and Born charges with their ground state (8 atoms, 5×5×5 k-mesh, further k-points of its own for the field's response): 12 s on 16 vCPUs (AMD EPYC).", "phono3py and FourPhonon, phonon Boltzmann transport with three-phonon scattering and randomly sampled four-phonon processes, after a fit of force constants to given forces (8 atoms, 1,210 three-phonon q-points): 3.1 min on 16 vCPUs (AMD EPYC).", "Together these used 5.2 vCPU-hours."]}}